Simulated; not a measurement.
{"formula": "Li4InAsO6", "space_group": "C2", "property": "point defect", "of": {"defect": "As vacancy"}, "method": {"name": "r²SCAN supercell at one k-point, searched from several starting structures in PBEsol, corrected for its size, and set against HSE06's band edges", "program": "VASP 6.6.1, with our DFT code for the band edges and the permittivity, and pydefect 0.10.1 for the correction"}, "notes": ["Charges from +3 to −5 were calculated, in a supercell of 96 atoms whose images lie 10.2 Å apart. There, at one mean-value k-point, away from Γ, VASP relaxed 83 defect structures with PBEsol, and then, with r²SCAN, the best at each charge that the defect held. A relaxation stops, often at its first step in the second functional, once it is predicted to gain under 4 meV more in the first or 8 meV in the second, and that gain is counted. One that runs out of steps may have up to 50 meV left. The size correction (after Kumagai and Oba) uses a static permittivity of 12.1 to 18.3 by axis.", "Each charge's spin was chosen at a k-point that splits degenerate levels, and in PBEsol unless another came close there, so a higher one may be the true one. Only the nearest neighbours are listed, so longer bonds may be left out.", "The remaining notes are on the crystal's structure and ground state.", "The gap in r²SCAN is typically 20 to 30% too narrow, by our tests."], "caution": "Some of these results are doubtful; see the notes after them.", "structure": {"cell": {"a": 5.172, "b": 9.079, "c": 5.083, "beta": 109.05}, "sites": [["Li", "2a", 0, 0, 0], ["Li", "2a", 0, 0.2927, 0], ["Li", "2a", 0, 0.6666, 0], ["Li", "2b", 0, 0.819, 0.5], ["In", "2b", 0, 0.4836, 0.5], ["As", "2b", 0, 0.152, 0.5], ["O", "4c", 0.218, 0.0094, 0.729], ["O", "4c", 0.2222, 0.1524, 0.2791], ["O", "4c", 0.2166, 0.2977, 0.7289]], "relaxed_in": "r²SCAN", "starting_structure": "a calculated one from the Open Quantum Materials Database"}, "values": {"stable_charges": null, "transition_levels": null, "formation_energy_with_fermi_level_at_valence_band_top_eV": null, "formation_energy_with_fermi_level_in_mid_gap_eV": null}, "ground_state": {"method": "r²SCAN", "program": "our DFT code", "energy_above_hull_meV_per_atom": 89, "magnetic_order": "none"}, "notes_on_the_results": {"notes": ["The band edges are HSE06's, by our DFT code, 4.9 eV apart. Aligned by the mean electrostatic potential, HSE06's valence-band top lies 0.82 eV below r²SCAN's, and its conduction-band bottom 0.29 eV above r²SCAN's, whose gap is 3.78 eV with the supercell's settings. Unless it is said below, a deep level stays put while those edges move, so its depth changes by that edge's shift.", "The defect's levels aren't settled, since at a charge of −3 a run didn't finish or didn't settle.", "The study goes on without counting those runs of the defect, so none of the numbers below is settled. As the Fermi level rises through the gap, the defect's charge goes from +2 to 0, then −1, then −4, then −5. (+2/0) lies 0.96 eV above the valence-band top and 3.93 eV below the conduction-band bottom. It takes more than one electron at once (negative U), and there the charge +1 lies 0.17 eV higher. (0/−1) lies 1.72 eV above the valence-band top and 3.18 eV below the conduction-band bottom. (−1/−4) isn't settled: it comes out 2.35 eV above the valence-band top and 2.54 eV below the conduction-band bottom, but would move towards the trapped hole's level by as much as that one is too deep, divided by its change of charge. The crossing (−1/−5) doesn't depend on that, and lies 2.65 eV above the valence-band top. (−4/−5) lies 3.55 eV above the valence-band top and 1.34 eV below the conduction-band bottom: its hole traps itself on a single O (one with 1 In and 4 Li neighbours). That comes from the closed shell's own orbital, counted from the band edge, which avoids the self-interaction that spreads such a carrier. This level moves with that edge, so HSE06's shift is no part of its depth.", "At a charge of −5, its 6 nearest O (at first 1.86 Å away) move by 0.3 to 0.5 Å outwards. At a charge of −1, one O atom nearby moves 1.5 Å towards the site, and then has 2 O at 1.45 to 1.51 Å. At a charge of 0, with one unpaired electron and 81% of the atoms' spin on two O, one O atom nearby moves 1.8 Å, into the empty site, and then has 2 O at 1.43 to 1.49 Å. At a charge of +2, with three unpaired electrons and 77% of the atoms' spin on four O, one O atom nearby moves 1.6 Å, into the empty site, and then has 2 O at 1.39 to 1.43 Å. At a charge of −4 the defect has the trapped hole. 81% of its orbital is on one O. The O's 4 bonds to Li, of 1.84 to 1.95 Å, lengthen by between 0.10 and 0.30 Å, and its bond to In, of 2.03 Å, lengthens by 0.12 Å.", "Formation energy, not settled: 4.27 eV with the Fermi level in mid-gap (3.37 eV at the valence-band top and −6.85 eV at the conduction-band bottom), under the conditions of growth that favour the defect most, with a chemical potential, counted from the element at 0 K, of −5.03 eV for As, in equilibrium with O₂ gas at 1000 K and 1 bar, solid Li₃AsO₄ from the Materials Project and solid Li₂O from the Materials Project. Under the conditions that favour it least, it costs 4.74 eV more. Where the energy is below zero, the defect would form until it had moved the Fermi level. These energies put the crystal 89 meV per atom above its competing phases of other formulas, so it is taken as level with them, which narrows the chemical potentials' range or fixes them.", "At a charge of −1 the defect can capture an electron from the conduction-band bottom, which frees 2.51 eV. Its luminescence isn't settled, since its levels aren't, so these numbers are only for information. The atoms then move, by 5.5 amu^½ Å in mass-weighted distance, and give 3.14 eV to phonons, which is more than that, so it gives off no light. Of that relaxation, 0.39 eV is the correction for the cell's size, mostly for the ions' polarisation beyond it. The motion and its forces are only those within the cell. By the forces that set off that motion, the phonons' mean energy is 36 meV, and so the Huang–Rhys factor is 88. The two states' parabolas cross 0.03 eV up, which is the classical barrier to capture without light. Any error in HSE06's gap passes into these energies. This capture is at the level (−1/−2), 2.39 eV above the valence-band top and 2.51 eV below the conduction-band bottom. That isn't among the levels above, since the state at a charge of −2 misses being stable by 0.04 eV where it comes nearest. In that state, with one unpaired electron and 72% of the atoms' spin on three O, one O atom nearby moves 1.1 Å, and then has 1 O at 1.45 Å, while one other O atom moves 0.6 Å away from the site.", "At a charge of −3 at least one starting structure didn't settle, or rearranged the whole cell, and is left out. At a charge of −3 or above, the vacancy's holes can bond the anions around it in many ways. So further starting structures brought those anions together, or moved one towards the empty site. The most promising new structures, if any, were also relaxed in r²SCAN, and count where it finds them clearly lower. A still lower one isn't ruled out. At a charge of −5 the correction for the cell's size is 5.0 eV. It takes the charge as a point, and hasn't been tested here at so high a charge, so what rests on that state is less sure than usual."], "on_the_method": {"known_error": "This sort of defect wasn't checked systematically, but donors' levels deeper than 0.1 eV were 0.4 eV from measured ones on average, and anion vacancies' 0.6 eV; formation energies were 0.5 eV off for Schottky and Frenkel pairs, nearly all in halides, and a like calculation of neutral oxygen vacancies was 0.8 eV off."}}, "run_times": {"this_property": ["Our DFT code, r²SCAN single point (12 atoms, 100 k-points): 17 s on 4 vCPUs (Intel Xeon).", "Our DFT code, HSE06 single point with band energies (12 atoms, 48 k-points, bands at 1 k-point): 2.2 min on 16 vCPUs (Intel Xeon).", "Our DFT code, r²SCAN single point with band energies (12 atoms, 192 k-points, bands at 4 k-points): 28 s on 4 vCPUs (Intel Xeon).", "Our DFT code, r²SCAN DFPT Γ-point phonons, permittivity and Born charges with their ground state (12 atoms, 100 k-points, further k-points of its own for the field's response): 37 s on 16 vCPUs (Intel Xeon).", "pydefect, finite-size charge corrections, 101 runs: 1 to 7 s each on 4 vCPUs, summing to 4.2 min.", "Its runs, timed or not, include those on the perfect crystal, and any on an element, but not those behind its hull of competing phases."]}}